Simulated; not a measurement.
{"formula": "Mg3PdAg2", "space_group": "P4/mmm", "property": "Bader charges", "method": {"name": "r²SCAN, with Bader's analysis of the density", "program": "our DFT code", "known_error": "In our tests on over 100 crystals, our DFT code's and VASP's mean charges of an element differed by 0.01 e in the median, and by about 0.3 e at most, in perchlorates, where our DFT code's match a calculation with all the electrons."}, "notes": ["A Bader charge is not an oxidation state: in a salt it's usually smaller, and in an alloy it also counts how the atoms share the space.", "Our own script averages the atoms' charges, and gives any maximum of the density on a bond between two like atoms of a non-metal or metalloid to those atoms.", "Electrons between the atoms, as in an electride, count as an atom's unless the density has a maximum there."], "structure": {"cell": {"a": 3.225, "c": 9.96}, "sites": [["Mg", "1a", 0, 0, 0], ["Mg", "2g", 0, 0, 0.3472], ["Pd", "1d", 0.5, 0.5, 0.5], ["Ag", "2h", 0.5, 0.5, 0.1746]], "relaxed_in": "r²SCAN", "starting_structure": "a calculated one from the Alexandria database"}, "values": {"mean_charges_e": {"Mg": 1.56, "Pd": -1.82, "Ag": -1.43}, "mean_basin_volumes_Å3": {"Mg": 6.0, "Pd": 28.0, "Ag": 28.8}}, "ground_state": {"method": "r²SCAN", "program": "our DFT code", "energy_above_hull_meV_per_atom": 0, "magnetic_order": "none"}, "run_times": {"this_property": ["Our DFT code, r²SCAN single point with Bader charges (6 atoms, 864 k-points): 13 s on 4 vCPUs (AMD EPYC)."]}}